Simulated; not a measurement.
{"formula": "AgAlTeSe", "space_group": "I2_12_12_1", "property": "point defect", "of": {"defect": "N on Se's site"}, "method": {"name": "HSE06 supercell at one k-point, with the atoms held where r²SCAN+rVV10 left them after a search in PBEsol, and corrected for its size", "program": "VASP 6.6.1, with our DFT code for the band gap and the permittivities, and pydefect 0.10.1 for the correction"}, "notes": ["Charges from +1 to −1 were calculated, in a supercell of 48 atoms whose images lie 11.4 Å apart. There, at one mean-value k-point, away from Γ, VASP relaxed seven defect structures with PBEsol, and then, with r²SCAN+rVV10, the best at each charge that the defect held. A relaxation stops, often at its first step in the second functional, once it is predicted to gain under 4 meV more in the first or 8 meV in the second, and that gain is counted. One that runs out of steps may have up to 50 meV left. The size correction (after Kumagai and Oba) uses a static permittivity of 8.8 to 9.2 by axis.", "Only the nearest neighbours are listed, so longer bonds may be left out.", "The remaining notes are on the crystal's structure and ground state.", "r²SCAN+rVV10 puts Cu's and Ag's filled d levels too high, so such a compound's gap is typically 0.6 to 1.1 eV too narrow, and can close.", "With spin–orbit coupling a gap in r²SCAN+rVV10 is usually too narrow, so it needn't be nearer the real one than the gap without."], "caution": "Some of these results are doubtful; see the notes after them.", "values": {"host_band_gap_eV": 2.07, "stable_charges": [0, -1], "transition_levels": [{"charges": "0/-1", "above_valence_band_eV": null, "below_conduction_band_eV": null}]}, "structure": {"cell": {"a": 6.078, "b": 6.281, "c": 11.382}, "sites": [["Ag", "4c", 0, 0.25, 0.1107], ["Al", "4c", 0, 0.25, 0.6164], ["Te", "4a", 0.7328, 0, 0.25], ["Se", "4b", 0.25, 0.9593, 0]], "relaxed_in": "r²SCAN+rVV10", "starting_structure": "a calculated one, made by putting other elements into a structure from the Materials Project or the Crystallography Open Database and relaxing it with the learned potential PET-OMat"}, "ground_state": {"method": "r²SCAN+rVV10", "program": "our DFT code", "energy_above_hull_meV_per_atom": 27, "magnetic_order": "none"}, "notes_on_the_results": {"notes": ["VASP then ran HSE06 on three of the defect's structures and on the perfect cell, with the atoms held. Those are the states that were stable in r²SCAN or might become so, and the hybrid hasn't tested any other charge. The valence-band top is the perfect cell's highest level, moved by r²SCAN's step from its k-point to the true top, and the gap of 2.1 eV is HSE06's by our DFT code. These values leave out spin–orbit coupling, which narrows the ground state's gap by 0.14 eV.", "A carrier is widely spread in the hybrid. In so small a cell its exchange with itself and the size correction then make its level too deep, so that isn't settled. In our tests such acceptors came out 0.15 to 0.35 eV deeper than measured.", "As the Fermi level rises through the gap, the defect's charge goes from 0 to −1. (0/−1) isn't settled, and came out 0.24 eV above the valence-band top and 1.83 eV below the conduction-band bottom. No positive state was found to be stable in the gap (though the crossing (+1/0) lies only 0.06 eV inside the valence band).", "Counting from the valence-band top, the study from r²SCAN+rVV10's energies, in the same gap, has (0/−1) at 0.16 eV.", "At a charge of −1, it has 2 Al at 1.81 Å and 2 Ag at 2.24 Å, where Se had 2 Al at 2.41 Å and 2 Ag at 2.69 Å, and lies 0.5 Å off the site, and 2 Ag atoms have moved 1.0 Å towards the defect's site. At a charge of 0, with one unpaired electron and 45% of the atoms' spin on one N, four Te and two Ag, it has 2 Al at 1.82 Å and 2 Ag at 2.23 Å, where Se had 2 Al at 2.41 Å and 2 Ag at 2.69 Å, and lies 0.5 Å off the site, and 2 Ag atoms have moved 0.9 Å towards the defect's site.", "At a charge of 0 a carrier has a wide orbital, which in so small a cell gains up to 0.10 eV too much by exchange with itself, so it may be bound that much less.", "At a charge of +1 at least one starting structure didn't settle, or rearranged the whole cell, and is left out."], "on_the_method": {"known_error": "Only two deep acceptors' levels were checked, which were 0.06 and 0.13 eV deeper than measured."}}, "run_times": {"this_property": ["Our DFT code, r²SCAN single point, 2 runs (8 atoms): 12 s (48 k-points) and 19 s (180 k-points) on 4 vCPUs (AMD EPYC).", "Our DFT code, r²SCAN single point with band energies, 2 runs (8 atoms, 48 k-points): 9 s (bands at 4 k-points) and 21 s (bands at 76 k-points) on 4 vCPUs (AMD EPYC).", "Our DFT code, HSE06 single point with band energies (8 atoms, 48 k-points, bands at 2 k-points): 57 s on 16 vCPUs (AMD EPYC).", "Our DFT code, r²SCAN single point with band energies (8 atoms, 5×5×5 k-mesh, bands at 4 k-points): 12 s on 4 vCPUs (AMD EPYC).", "Our DFT code, r²SCAN DFPT Γ-point phonons, permittivity and Born charges with their ground state (8 atoms, 72 k-points, 6×6×6 k-mesh for the density and further k-points of its own for the field's response): 56 s on 16 vCPUs (AMD EPYC).", "pydefect, finite-size charge corrections, 9 runs: 2 to 3 s each on 4 vCPUs (Intel Xeon), summing to 22 s.", "Its runs, timed or not, include those on the perfect crystal, and the semilocal search for the defect's structures."]}}